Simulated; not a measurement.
{"formula": "CaAu3Sn", "space_group": "P4/nmm", "property": "orbital make-up of the electronic states", "method": {"name": "r²SCAN, with Löwdin's projections of the states", "program": "our DFT code", "known_error": "In our tests on 61 crystals, our DFT code and VASP agreed within 0.05 eV on a centre and 1 point on a share nine times in ten, but another choice of orbitals often changes a share by 10 to 60% of itself, and typically moves a centre by 0.1 eV, or by 0.3 for an early metal's d and 0.7 for a metal's p."}, "notes": ["Our DFT code projects the states on free atoms' orbitals, made orthogonal by Löwdin's method, and our own script averages over energy, so counts and shares are approximate.", "A shell's centre is the mean energy of the middle 80% of its filled states, over all its element's atoms, and its marks are the means around their 10% and 90% points. Its count includes its share of the bonds, so a formally empty shell has one too.", "Energies are from the Fermi level, and states are counted down to −12 eV, or −17 for Sn 5s and Sn 5p. A shell may have gaps between its marks, so its centre is a mean and needn't be a level. Weight in a distant band can pull a mark far out, and the centre too.", "Densities of states are of both spins, and are converged to about 5%, except beside narrow peaks and in dips. Those at the Fermi level are averaged over about 0.1 eV, so beside a steep edge they take in its tail.", "The empty d shell of Ca is projected on for the shares, and not for the counts.", "The d shell of Ca is wide enough to take in part of the neighbours' states, so its weight at the Fermi level can be too high.", "These states are calculated without spin–orbit coupling, which would split Au 5d and Sn 5p."], "caution": "Some of these results are doubtful; see the notes after them.", "values": {"filled_shells": {"Au 5d": {"electrons_per_atom": 9.7, "centre_eV": -4.62, "lower_mark_eV": -6.1, "upper_mark_eV": -3.1}, "Sn 5s": {"electrons_per_atom": 1.6, "centre_eV": -8.08, "lower_mark_eV": -9.9, "upper_mark_eV": -2.5}, "Sn 5p": {"electrons_per_atom": 3.5, "centre_eV": -3.28, "lower_mark_eV": -6.4, "upper_mark_eV": -0.7}}, "states_at_the_fermi_level_per_eV_per_atom": 0.43, "mean_states_per_eV_per_atom_in_ranges_from_the_fermi_level": {"−1.5 to 0 eV": 0.37, "−0.3 to 0 eV": 0.38, "0 to 0.3 eV": 0.36, "0 to 1.5 eV": 0.38}, "shares_at_the_fermi_level_percent": {"Ca 3d": 21, "Sn 5p": 18, "Au 5d": 11, "Sn 5s": 4, "the rest": 45}, "states_at_the_fermi_level_per_eV_per_atom_of_its_element": {"Ca 3d": 0.45, "Au 5d": 0.08, "Sn 5s": 0.081, "Sn 5p": 0.39}}, "structure": {"origin_choice": 2, "cell": {"a": 6.13, "c": 6.071}, "sites": [["Ca", "2a", 0.75, 0.25, 0], ["Au", "2c", 0.25, 0.25, 0.1973], ["Au", "4e", 0, 0, 0.5], ["Sn", "2c", 0.25, 0.25, 0.7673]], "relaxed_in": "r²SCAN", "starting_structure": "a guess, made by putting other elements into a structure that a learned potential had relaxed, and scaling its cell"}, "ground_state": {"method": "r²SCAN", "program": "our DFT code", "energy_above_hull_meV_per_atom": 80, "magnetic_order": "none"}, "notes_on_the_results": {"notes": ["Within 1.5 eV of the Fermi level the density of states, per eV and atom and averaged over about 0.1 eV, is highest (0.56) at −1.10 eV. It stays above half of that from −1.78 to −0.73 eV, which reaches beyond those 1.5 eV. Within 1.5 eV of the Fermi level it is lowest (0.16) at −0.45 eV.", "The rest of the states lies in shells that aren't named, such as most elements' outer s, or in no orbital, as between the atoms. At the Fermi level it is so large that the named shells are a poor description. Most metals' empty p shells aren't projected on, so their neighbours' counts and shares take in part of that weight.", "The remaining notes are on the crystal's structure and ground state.", "Another structure of this formula, one from Alexandria in space group P2_1/c, lies 24 meV per atom below the crystal."]}, "run_times": {"this_property": ["Our DFT code, r²SCAN single point with density of states, 2 runs (10 atoms, 6×6×6 k-mesh, 11×11×11 k-mesh for the density of states): 13 to 15 s each on 16 vCPUs (AMD EPYC).", "Of these, the runs added for the analysis of the shells (methods run: r²SCAN) used 4.0 vCPU-minutes.", "Of these, the runs added for the analysis of the Fermi level (methods run: r²SCAN) used 3.5 vCPU-minutes.", "A calculation may also rest on runs that weren't added for it."]}}